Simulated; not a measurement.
{"formula": "RbNaLi6Si2O8", "space_group": "C2/m", "property": "surface energy and band edges", "of": {"face": "(2 0 -3)", "termination": "Li (out of Li2Si), with Rb0.5O2 (out of RbNaLi2O6) at 0.73 Å, O at 1.07 Å, LiSi (out of Li2Si) at 1.35 Å, Li (out of Li2Si) at 2.47 Å, Rb0.5NaLi2O4 (out of RbNaLi2O6) at 3.14 Å, O at 3.54 Å, LiSi (out of Li2Si) at 3.82 Å and Li2Si at 4.89 Å beneath it as cut"}, "method": {"name": "r²SCAN on a slab, with HSE06 for the band edges that are marked so", "program": "dft", "known_error": "In our tests on ten faces, ionisation energies were on average 0.4 eV off in HSE06 and 0.8 in r²SCAN, and up to 1.1 and 1.7 too low (MgO), and seven faces' affinities 0.3 and 0.4 eV off on average, and up to 0.9 and 1.2; the surface energy is untested."}, "notes": ["The band edges are the crystal's own, and leave out the face's states in the gap.", "The cut isn't flat, but goes round some atoms.", "The cut breaks 15.5 Rb–O (2.92 to 3.04 Å) and 10.3 Li–O (1.91 Å) bonds per nm², for the two new faces together.", "The slab is bare and stoichiometric. A learned potential (PET-OMat) chose its cut and starting positions, from which r²SCAN relaxed it, with its middle held. A reconstruction may have been missed.", "The remaining notes are on the crystal's structure and ground state.", "The gap in r²SCAN is typically 20 to 30% too narrow, by our tests."], "caution": "Some of these results are doubtful; see the notes after them.", "values": {"surface_energy_J_per_m2": 0.8, "ionisation_energy_eV": 5.04, "electron_affinity_eV": -0.57, "ionisation_energy_hse06_eV": 5.82, "electron_affinity_hse06_eV": -0.81, "gap_at_face_eV": 3.14, "filled_surface_states_above_valence_top_eV": 0.59, "empty_surface_states_below_conduction_bottom_eV": 1.89, "tensile_surface_stress_averaged_over_directions_N_per_m": 0.2, "outer_atoms_move_out_from_slab_middle_A": {"Li": -0.05}}, "structure": {"cell": {"a": 15.65, "b": 6.291, "c": 7.775, "beta": 90.53}, "sites": [["Rb", "4i", 0.2447, 0, 0.4693], ["Na", "4g", 0, 0.252, 0], ["Li", "4i", 0.0671, 0, 0.2839], ["Li", "4i", 0.3587, 0, 0.1345], ["Li", "8j", 0.0715, 0.2534, 0.6276], ["Li", "8j", 0.1866, 0.2574, 0.1385], ["Si", "4i", 0.1461, 0, 0.8599], ["Si", "4i", 0.4293, 0, 0.7081], ["O", "4i", 0.0522, 0, 0.7633], ["O", "4i", 0.1313, 0, 0.0683], ["O", "4i", 0.3839, 0, 0.8979], ["O", "4i", 0.4674, 0, 0.2576], ["O", "8j", 0.1004, 0.281, 0.3902], ["O", "8j", 0.1948, 0.219, 0.8018]], "relaxed_in": "r²SCAN", "starting_structure": "a calculated one from the Materials Project", "slab": {"atoms": 288, "thickness_A": 19.7, "surface_cell": {"a": 6.29, "b": 24.86, "gamma": 82.7}}}, "ground_state": {"method": "r²SCAN", "program": "dft", "energy_above_hull_meV_per_atom": 0, "magnetic_order": "none"}, "notes_on_the_results": {"notes": ["The lowest of the face's empty states lies only 1.31 eV under the vacuum level, and so may reach well outside the face.", "The gap at the face isn't converged with thickness: a thinner slab's is at most 2.35 eV."]}, "run_times": {"this_property": ["The learned potential PET-OMat, first guess at the structure, which DFT may not use (36 atoms): 9 s on 4 vCPUs (AMD EPYC).", "The learned potential PET-OMat, screening and relaxations of candidate slabs, 6 runs: from 12 s (at most 128 atoms) to 26 min (at most 128 atoms, 14 faces) on 16 vCPUs, summing to 66 min.", "r²SCAN relaxation in a fixed cell, 6 runs (cell with vacuum): from 19 s (72 atoms, 9 k-points, 6 steps) to 3.2 min (288 atoms, 3 k-points, 8 steps) on 16 vCPUs (AMD EPYC), summing to 8.0 min.", "r²SCAN single point, 12 runs: from 7 s (36 atoms, 48 k-points) to 2.8 min (288 atoms, 4 k-points, cell with vacuum) on 16 vCPUs (AMD EPYC), summing to 7.4 min.", "r²SCAN single point with band energies, 3 runs (cell with vacuum): from 51 s (108 atoms, 16 k-points, bands at 13 k-points) to 4.1 min (288 atoms, 4 k-points, bands at 9 k-points) on 16 vCPUs (AMD EPYC), summing to 5.8 min.", "r²SCAN single point with band energies, 2 runs (36 atoms, bands at 1 k-point): 13 s (18 k-points) and 17 s (30 k-points) on 4 vCPUs (AMD EPYC).", "HSE06 single point with band energies (36 atoms, 18 k-points, bands at 2 k-points): 21 s on 16 vCPUs (AMD EPYC).", "HSE06 single point, 3 runs (cell with vacuum): from 29 s (72 atoms, 4 k-points) to 3.7 min (180 atoms, 2 k-points) on 16 vCPUs (AMD EPYC), summing to 4.7 min.", "Together these used 25 vCPU-hours.", "These runs were for 3 cuts of its faces together."]}}